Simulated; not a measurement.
{"reaction": "[GeF₅(OH)]²⁻ + HF ⇌ [GeF₆]²⁻ + H₂O", "what": "Exchange of hydroxide, oxide or water for HF, to give Ge(IV) with 6 × fluoride, at a net charge of −2", "ligand": {"name": "fluoride", "as_a_neutral_molecule": "HF", "SMILES_without_its_movable_protons,_and_with_its_donors_numbered": "[F-:1]"}, "about": "An equilibrium in water at 25 °C and infinite dilution, of the sort that decides what wet etches, cleans and polishes dissolve and keep in solution. A complex here has one central atom, and is given in its lowest form found, with whatever number of bound waters that has. Ions and ligands are crossed to fill series, so many of these species would really precipitate, polymerise or react further, or form too slowly to be seen, and none of that is considered.", "series": ["Exchange of hydroxide, oxide or water for HF, to give M(IV) with 6 × fluoride, at a net charge of −2", "Exchange of hydroxide, oxide or water for L, with a charge of 0, to give Ge(IV) with 6 × L, at a net charge of −2", "Exchange of hydroxide, oxide or water for HF, to give Ge(IV) with n × fluoride, at a net charge of −2", "Exchange of hydroxide, oxide or water for HF, to give Ge(IV) with 6 × fluoride, at a net charge of q"], "method": {"solvent": "There are two models of the water, both inside a continuum. The fuller one gives each solute 12 explicit outer waters, beyond any that are bound to its centre. The other has no outer waters. The continuum has no hydrogen bonds, and hydrates small or highly charged ions too weakly, so without outer waters a reaction that neutralises charge is often too favourable by many powers of ten.", "structures": "The learned potential OrbMol-v2, with a cheap continuum and corrections from DFT, searched the number of bound waters, the donors, the protons' places, the shape and the conformation. The lowest forms were then relaxed in B3LYP-D4 by PySCF, in C-PCM water with SMD's radii, with def2-SVP on H to F, def2-TZVP on heavier atoms (less the main groups' f functions), and diffuse functions on N, chalcogens and halogens. They were ranked by their free energy in ωB97M-V, the main method, less 8 kJ/mol for each bound water, which is our estimate of its gain from outer waters. The lowest was given outer waters, as were any close second and any likely form with one or two more bound waters, which may last only among outer ones. The lowest of those was then taken, by that method and the potential's vibrations, or by DFT's own where those were in doubt. It's used in every method. The model with no outer waters uses the form from which that cluster was begun, which needn't be its own lowest. Except under its clusters, a species is described below as it is with no outer waters.", "outer_waters": "The learned potential searched about 250 arrangements of the outer waters on that form, and B3LYP-D4 relaxed the whole of the likeliest cluster in which the solute keeps its protons and ligands. Its vibrations are from one-sided differences of DFT's forces, less the potential's estimate of their anharmonic error. A solute X has the chemical potential of X(H₂O)₁₂, less that of (H₂O)₁₂ at a twelfth of the liquid's concentration. One minimum so stands for the liquid's many arrangements. Bound waters may come off as it relaxes, which leaves more than 12 outer ones, and those further ones are subtracted at water's own chemical potential. The solute's conformation isn't searched again among the waters, so it may keep an inner hydrogen bond that they would really open. A free ligand, or an ion with only water's ligands, usually has the mean of two or three independent searches. Any CCSD(T) value with outer waters is ωB97M-V's, plus what CCSD(T) changes in the reaction without them, in which each proton is for this counted as H₃O⁺ less H₂O. There is none if a species has another form among the waters.", "free_energies": "All methods share the terms for nuclear motion: a rigid rotor with B3LYP-D4's unscaled harmonic vibrations, from differences of its forces, with Grimme's free-rotor entropy for modes under about 100 cm⁻¹. Small imaginary wavenumbers, which waters' nearly free turns often give, count as real. The terms include the spin's multiplicity and the symmetry number, which for a complex and its clusters is that of its donors on the nearest ideal polyhedron, halved if it's chiral and its ligand isn't. A linear complex has the whole molecule's, if that is larger. Other forms, conformers and orbital degeneracy aren't counted. Solutes are at 1 mol/L, and water is the pure liquid.", "energies": "Final energies are single points by PySCF, in the def2-TZVPD basis with density fitting, in SMD's continuum of water at 25 °C, with SMD18's radii for Br and I and at least 2 Å for each metal. Elements past Kr have def2's scalar-relativistic core potentials, and there is no other relativity, no spin–orbit coupling and no counterpoise correction. The second continuum is C-PCM, with 1.2 times the van der Waals radii (1.32 Å for H, and at least 2.4 Å for metals) and no surface tensions. The values in a vacuum are on the same structures. There most ions with two or more negative charges don't bind their last electrons, which only the basis holds in. CCSD(T) is a composite estimate of its basis limit in a vacuum, with ωB97M-V's solvation energy added: Hartree–Fock in quadruple zeta, MP2's correlation extrapolated from triple and quadruple zeta (both by PySCF), and Psi4's DLPNO-CCSD(T) less its local MP2 in triple zeta, with its normal cut-offs, but for a tight one on pairs and looser ones on triples. The bases are jun-cc-pV(n+d)Z for H, B to F and Al to Cl, cc-pwCVnZ for the d block, and aug-cc-pwCVnZ less its highest diffuse shell for the heavier p block, with core potentials from Cu on. The d block's outer cores and the heavier p block's d shells are correlated, and other cores are frozen. On 14 small reactions of ours, the local approximation was 0.014 eV (0.6% of their mean size) from canonical CCSD(T) on average, and at most 0.04 eV (3%), and bound every complex a little too weakly.", "water": "With outer waters, a water molecule's chemical potential is the step from (H₂O)₁₂ to (H₂O)₁₃, by the means of about 16 searches of each. Without them, it's that of one molecule in the continuum, at 55.34 mol/L.", "properties": "Charges, spins and Wiberg's bond orders are of ωB97M-V's orbitals in SMD, in intrinsic atomic orbitals that are built on the free atoms' Hartree–Fock orbitals. The frontier levels are that calculation's too, where the lowest empty one is often a diffuse state, and the dipole is about the centre of mass.", "tests": "Of 464 species that were searched again with twice the starts, 13 came out over 14 kJ/mol lower with outer waters, which is 2.5 powers of ten in a constant, and 13 as much higher. The largest fall was 25 kJ/mol. Of 925 searches of outer waters on ions that had several, 1 ended over 25 kJ/mol above their middle one, or the lower of two. Such a stray is left out, but wouldn't be noticed in a complex with a ligand, which nearly always has only one. In 189 reactions with no outer waters, ωB97M-V/def2-QZVPPD was 2.9 kJ/mol from the main method on average (4.2% of their free energies' mean size). In 189 reactions with no outer waters, ωB97M-V by Psi4 was 0.9 kJ/mol from the main method on average (1.3% of their free energies' mean size).", "runs": "The runs below include those on rival forms, whose warnings needn't apply to the forms that are used."}, "results": [{"model": "with 12 outer waters", "equation": "[GeF₅(OH)]²⁻ + HF ⇌ [GeF₆]²⁻ + H₂O", "known_error": "We found too few measured constants of this sort to check it. As a rough guide, this is the check of our binding constants. Against 553 binding constants that were measured, or follow from measured constants, ωB97M-V's values with 12 outer waters were 2.5 powers of ten off on average (50% of their mean size), with a mean error of +1.8.", "scatter": "Independent searches of one solute's outer waters scatter by about 6 kJ/mol, which here is a standard deviation of about 1.5 in the value.", "log₁₀ K of exchange": {"ωB97M-V": 4.6, "PBE0-D3(BJ)": 4.1, "r²SCAN-D4": 3.4, "CCSD(T)": 4.4}, "agreement": "The 4 methods agree in sign, and span 1.2, or 26% of ωB97M-V's value. They share the structures and the model of the water, whose errors aren't in that spread."}, {"model": "with no outer waters", "equation": "[GeF₅(OH)]²⁻ + HF ⇌ [GeF₆]²⁻ + H₂O", "known_error": "We found too few measured constants of this sort to check it. As a rough guide, this is the check of our binding constants. Against 553 binding constants that were measured, or follow from measured constants, ωB97M-V's values with no outer waters were 9.3 powers of ten off on average (185% of their mean size), with a mean error of +9.3.", "log₁₀ K of exchange": {"ωB97M-V": 8.4, "PBE0-D3(BJ)": 8.4, "r²SCAN-D4": 8.9, "LC-ωPBE-D3(BJ)": 8.6, "CCSD(T)": 8.2}, "agreement": "The 5 methods agree in sign, and span 0.7, or 8% of ωB97M-V's value. They share the structures and the model of the water, whose errors aren't in that spread.", "in_another_continuum": {"ωB97M-V in C-PCM": 9.0}}], "free_energy's_parts_kJ_per_mol": {"ωB97M-V energy in a vacuum": -72.9, "ωB97M-V SMD solvation": 9.5, "B3LYP-D4 nuclear motion, with spin and symmetry": 15.4, "total with no outer waters": -48.0, "ωB97M-V change to the model with outer waters": 21.5, "total with 12 outer waters": -26.4}, "species": [{"species": "[GeF₅(OH)]²⁻", "spin": "singlet", "coordination_number": 6, "shape": "octahedral", "opposite_each_other": ["F and F", "F and F", "F and OH"], "bonds_to_the_centre": [{"donor": "F", "B3LYP-D4_lengths_Å": [1.842, 1.846, 1.853, 1.853, 1.853], "ωB97M-V_bond_orders": [0.49, 0.5, 0.49, 0.49, 0.49]}, {"donor": "OH", "B3LYP-D4_lengths_Å": [1.856], "ωB97M-V_bond_orders": [0.62]}], "ωB97M-V_charges_e": {"Ge": 1.84, "F, on average": -0.66, "OH": -0.56}, "most_positive_proton": {"on": "O", "ωB97M-V_charge_e": 0.386, "B3LYP-D4_bond_length_Å": 0.968}, "ωB97M-V_levels_eV": {"highest filled": -10.543, "lowest empty": 0.937}, "ωB97M-V_dipole_D": 2.26, "ωB97M-V_SMD_solvation_energy_kJ_per_mol": -882.4, "CCSD_T1_diagnostic": 0.0137, "B3LYP-D4_zero_point_energy_kJ_per_mol": 62.1, "symmetry_number": 4, "searched": {"relaxations by the learned potential": 352, "constitutions ranked by DFT": 2, "forms that DFT began to relax": 5}, "its_clusters_with_outer_waters": [{"hydrogen_bonds_given_to_the_outer_waters": 1, "hydrogen_bonds_taken_from_them": 7, "ωB97M-V_charge_on_them_e": -0.35, "B3LYP-D4_bonds_to_the_centre_Å": {"F": [1.844, 1.846, 1.849, 1.85, 1.852], "OH": [1.837]}, "ωB97M-V_chemical_potential_less_that_with_no_outer_waters_kJ_per_mol": -19.6}]}, {"species": "HF", "spin": "singlet", "most_positive_proton": {"on": "F", "ωB97M-V_charge_e": 0.511, "B3LYP-D4_bond_length_Å": 0.936}, "ωB97M-V_most_negative_donor's_charge_e": -0.51, "ωB97M-V_levels_eV": {"highest filled": -14.327, "lowest empty": 2.126}, "ωB97M-V_dipole_D": 2.17, "ωB97M-V_SMD_solvation_energy_kJ_per_mol": -17.9, "CCSD_T1_diagnostic": 0.01, "B3LYP-D4_zero_point_energy_kJ_per_mol": 23.4, "symmetry_number": 1, "searched": {"relaxations by the learned potential": 88, "constitutions ranked by DFT": 1, "forms that DFT began to relax": 1}, "its_clusters_with_outer_waters": [{"hydrogen_bonds_given_to_the_outer_waters": 1, "hydrogen_bonds_taken_from_them": 2, "ωB97M-V_charge_on_them_e": 0.17, "ωB97M-V_chemical_potential_less_that_with_no_outer_waters_kJ_per_mol": -12.1}, {"hydrogen_bonds_given_to_the_outer_waters": 1, "hydrogen_bonds_taken_from_them": 1, "ωB97M-V_charge_on_them_e": 0.16, "ωB97M-V_chemical_potential_less_that_with_no_outer_waters_kJ_per_mol": -9.1}, {"hydrogen_bonds_given_to_the_outer_waters": 1, "hydrogen_bonds_taken_from_them": 2, "ωB97M-V_charge_on_them_e": 0.17, "ωB97M-V_chemical_potential_less_that_with_no_outer_waters_kJ_per_mol": -8.6}]}, {"species": "[GeF₆]²⁻", "spin": "singlet", "coordination_number": 6, "shape": "octahedral", "bonds_to_the_centre": [{"donor": "F", "B3LYP-D4_lengths_Å": [1.834, 1.834, 1.834, 1.834, 1.834, 1.834], "ωB97M-V_bond_orders": [0.51, 0.51, 0.51, 0.51, 0.51, 0.51]}], "ωB97M-V_charges_e": {"Ge": 1.89, "F, on average": -0.65}, "ωB97M-V_levels_eV": {"highest filled": -11.811, "lowest empty": 0.972}, "ωB97M-V_dipole_D": 0.01, "ωB97M-V_SMD_solvation_energy_kJ_per_mol": -860.0, "CCSD_T1_diagnostic": 0.0134, "B3LYP-D4_zero_point_energy_kJ_per_mol": 33.3, "B3LYP-D4_symmetric_stretch_of_the_bonds_to_the_centre_cm⁻¹": 571, "symmetry_number": 24, "searched": {"relaxations by the learned potential": 352, "constitutions ranked by DFT": 2, "forms that DFT began to relax": 2}, "B3LYP-D4_harmonic_wavenumbers_cm⁻¹": "190 196 197 300 301 302 312 315 316 448 448 554 555 556 572", "B3LYP-D4_atoms_Å": "Ge 0.000 0.000 0.000; F 1.405 -1.168 0.163; F -0.941 -1.263 -0.939; F -0.711 -0.638 1.566; F 0.711 0.637 -1.566; F -1.405 1.168 -0.163; F 0.941 1.263 0.940", "its_clusters_with_outer_waters": [{"hydrogen_bonds_given_to_the_outer_waters": 0, "hydrogen_bonds_taken_from_them": 7, "ωB97M-V_charge_on_them_e": -0.34, "B3LYP-D4_bonds_to_the_centre_Å": {"F": [1.823, 1.825, 1.825, 1.825, 1.827, 1.851]}, "ωB97M-V_chemical_potential_less_that_with_no_outer_waters_kJ_per_mol": -17.0}], "the_first_cluster's_B3LYP-D4_atoms_Å": "Ge 0.000 0.000 0.000; F 1.474 -0.759 0.762; F -0.588 -1.641 -0.539; F -0.899 -0.154 1.578; F 0.907 0.208 -1.569; F -1.467 0.787 -0.753; F 0.611 1.670 0.515; O -0.482 -0.488 -4.864; H 0.371 -0.042 -5.047; H -0.279 -1.229 -4.241; O 1.812 1.144 -5.238; H 2.167 1.474 -6.077; H 1.438 1.935 -4.759; O 2.658 -2.927 -2.951; H 2.848 -1.999 -3.221; H 2.868 -2.906 -1.988; O -0.078 -2.586 -3.100; H -0.297 -2.244 -2.210; H 0.892 -2.771 -3.053; O 3.402 -2.442 -0.291; H 4.073 -1.798 -0.616; H 2.692 -1.881 0.081; O 2.041 3.154 -1.356; H 2.041 4.041 -0.966; H 1.564 2.598 -0.708; O 0.662 3.098 -3.779; H -0.181 2.616 -3.594; H 1.133 3.132 -2.914; O -1.117 3.803 0.766; H -0.480 3.080 0.592; H -1.557 3.951 -0.085; O 5.130 -0.552 -1.450; H 4.488 -0.340 -2.168; H 5.876 -0.979 -1.897; O -1.607 1.563 -3.392; H -1.568 1.280 -2.456; H -1.265 0.789 -3.904; O 3.039 -0.181 -3.187; H 2.755 0.300 -3.999; H 2.306 -0.032 -2.554; O -2.561 1.958 2.379; H -2.027 1.177 2.136; H -2.159 2.678 1.847"}], "run_times": ["a search by a learned potential (OrbMol-v2, with a cheap continuum), with single points by B3LYP-D4 in C-PCM water in PySCF, 4 runs (2 to 8 atoms): 18 to 76 s each on 8 vCPUs (AMD EPYC).", "relaxation of the likeliest forms by B3LYP-D4 in C-PCM water, in PySCF, 4 runs (2 to 8 atoms): 16 to 157 s each on 4 vCPUs (AMD EPYC, Intel Xeon).", "a search by a learned potential (OrbMol-v2, with a cheap continuum), with single points and forces by B3LYP-D4 in C-PCM water in PySCF, 2 runs (7 to 8 atoms): 54 to 77 s each on 8 vCPUs (AMD EPYC, Intel Xeon).", "vibrations by B3LYP-D4 in C-PCM water, in PySCF, 4 runs (2 to 8 atoms): 5 to 105 s each on 4 vCPUs (AMD EPYC).", "def2-TZVPD single points in PySCF, in four functionals in SMD water, and in ωB97M-V also in C-PCM and a vacuum, 6 runs (2 to 8 atoms): 9 to 134 s each on 4 vCPUs (AMD EPYC).", "a search of outer waters by a learned potential (OrbMol-v2, with a cheap continuum), 5 runs (38 to 44 atoms): 374 to 795 s each on 32 vCPUs (AMD EPYC, Intel Xeon).", "relaxation with outer waters by B3LYP-D4 in C-PCM water, in PySCF, 5 runs (38 to 44 atoms): 313 to 1,193 s each on 16 vCPUs (AMD EPYC, Intel Xeon).", "vibrations with outer waters by B3LYP-D4 in C-PCM water, in PySCF, 5 runs (38 to 44 atoms): 856 to 1,969 s each on 32 vCPUs (AMD EPYC, Intel Xeon).", "def2-TZVPD single points in PySCF, in three functionals in SMD water, 2 runs (43 to 44 atoms): 618 to 796 s each on 16 vCPUs (AMD EPYC, Intel Xeon).", "def2-TZVPD single points in PySCF, in three functionals in SMD water, 3 runs (38 atoms): 551 to 857 s each on 8 vCPUs (AMD EPYC, Intel Xeon)."]}